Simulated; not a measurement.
{"formula": "BaSi4O9", "space_group": "P321", "property": "point defect", "of": {"defect": "interstitial H"}, "method": {"name": "HSE06 supercell at one k-point, with the atoms held where r²SCAN left them after a search in PBEsol, and corrected for its size", "program": "VASP 6.6.1, with our DFT code for the band gap and the permittivities, and pydefect 0.10.1 for the correction", "known_error": "Hydrogen's levels were 0.09 eV from measured ones on average in eight semiconductors, though in wide gaps it came out deep where a shallow state is also seen."}, "notes": ["Charges from +1 to −1 were calculated, in a supercell of 126 atoms whose images lie 11.3 Å apart. There, at one mean-value k-point, away from Γ, VASP relaxed eleven defect structures with PBEsol, and then, with r²SCAN, the best at each charge that the defect held. A relaxation stops, often at its first step in the second functional, once it is predicted to gain under 4 meV more in the first or 8 meV in the second, and that gain is counted. One that runs out of steps may have up to 50 meV left. The size correction (after Kumagai and Oba) uses a static permittivity of 8.3 to 9.2 by axis.", "Only its likeliest places were calculated, so a lower one may have been missed. Only the nearest neighbours are listed, so longer bonds may be left out.", "The remaining notes are on the crystal's structure and ground state.", "The measured crystal that matches it was made under high pressure, and may be only metastable at normal pressure.", "A real form can lie above another if it is made at high pressure or temperature. DFT can also misrank two forms, as r²SCAN puts rutile above anatase, and hcp Co above bcc.", "The gap in r²SCAN is typically 20 to 30% too narrow, by our tests."], "caution": "Some of these results are doubtful; see the notes after them.", "values": {"host_band_gap_eV": 6.45, "stable_charges": [1, -1], "transition_levels": [{"charges": "+1/-1", "above_valence_band_eV": 4.22, "below_conduction_band_eV": 2.23}]}, "structure": {"cell": {"a": 11.266, "c": 4.487}, "sites": [["Ba", "3e", 0.3343, 0, 0], ["Si", "1a", 0, 0, 0], ["Si", "2d", "1/3", "2/3", 0.9032], ["Si", "3f", 0.8188, 0, 0.5], ["Si", "6g", 0.1477, 0.6649, 0.4125], ["O", "3f", 0.5289, 0, 0.5], ["O", "6g", 0.0713, 0.1491, 0.7657], ["O", "6g", 0.1114, 0.7863, 0.33], ["O", "6g", 0.186, 0.6018, 0.1308], ["O", "6g", 0.2586, 0.7406, 0.6759]], "relaxed_in": "r²SCAN", "starting_structure": "a measured one from the Crystallography Open Database"}, "ground_state": {"method": "r²SCAN", "program": "our DFT code", "energy_above_hull_meV_per_atom": 30, "magnetic_order": "none"}, "notes_on_the_results": {"notes": ["VASP then ran HSE06 on three of the defect's structures and on the perfect cell, with the atoms held. Those are the states that were stable in r²SCAN or might become so, and the hybrid hasn't tested any other charge. The valence-band top is the perfect cell's highest level, moved by r²SCAN's step from its k-point to the true top, and the gap of 6.5 eV is HSE06's by our DFT code.", "As the Fermi level rises through the gap, the defect's charge goes from +1 to −1. (+1/−1) lies 4.22 eV above the valence-band top and 2.23 eV below the conduction-band bottom. It takes more than one electron at once (negative U), and there the charge 0 lies 0.88 eV higher.", "Counting from the valence-band top, the study from r²SCAN's energies, in the same gap, has (+1/−1) at 4.19 eV.", "At a charge of +1, it has 1 O at 0.99 Å. At a charge of −1, it has 1 Si at 1.48 Å.", "HSE06 often makes so wide a gap too narrow, by a few tenths of an eV or, in the widest, by over 2 eV, so levels may lie further from one edge or both than is given, and one just inside the true gap may be missed.", "The remaining notes are on the crystal's structure and ground state.", "The crystal's relaxation began in space group P3 with 42 atoms in the primitive cell, and ended within 0.03 Å of the higher symmetry of space group P321.", "Another structure of this formula, one from the Materials Project in space group P-6c2, lies 21 meV per atom below the crystal."]}, "run_times": {"this_property": ["Our DFT code, r²SCAN single point (42 atoms, 20 k-points): 67 s on 4 vCPUs (AMD EPYC 7R43).", "Our DFT code, HSE06 single point with band energies (42 atoms, 20 k-points, bands at 1 k-point): 3.0 min on 16 vCPUs (AMD EPYC).", "Our DFT code, r²SCAN single point with band energies (42 atoms, 45 k-points, bands at 4 k-points): 14 s on 16 vCPUs (AMD EPYC).", "Our DFT code, r²SCAN DFPT Γ-point phonons, permittivity and Born charges with their ground state (42 atoms, 20 k-points, further k-points of its own for the field's response): 2.5 min on 16 vCPUs (AMD EPYC).", "pydefect, finite-size charge corrections, 13 runs: 2 to 4 s each on 4 vCPUs (AMD EPYC), summing to 47 s.", "Its runs, timed or not, include those on the perfect crystal, and the semilocal search for the defect's structures."]}}